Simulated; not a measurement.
{"formula": "Li4Ni3SnO8", "space_group": "C2/m", "property": "Bader charges", "method": {"name": "r²SCAN+U (U = 2.4 eV on Ni), with Bader's analysis of the density", "program": "our DFT code", "known_error": "In our tests on over 100 crystals, our DFT code's and VASP's mean charges of an element differed by 0.01 e in the median, and by about 0.3 e at most, in perchlorates, where our DFT code's match a calculation with all the electrons."}, "notes": ["Sites are numbered by element in the order of the structure's list, and are given only where an element's atoms differ by 0.05 e or more.", "A Bader charge is not an oxidation state: in a salt it's usually smaller, and in an alloy it also counts how the atoms share the space.", "Our own script averages the atoms' charges, and gives any maximum of the density on a bond between two like atoms of a non-metal or metalloid to those atoms.", "The values leave out spin–orbit coupling.", "The remaining notes are on the crystal's structure and ground state.", "In our tests on oxides of divalent Mn or Ni, the gap in r²SCAN with a U was mostly too narrow, by up to 1.8 eV.", "r²SCAN+U can choose the wrong magnetic order, or give one to a crystal that really has none."], "structure": {"cell": {"a": 10.187, "b": 5.93, "c": 5.933, "beta": 125.79}, "sites": [["Li", "2a", 0, 0, 0], ["Li", "2b", 0, 0.5, 0], ["Li", "4e", 0.25, 0.25, 0], ["Ni", "2c", 0, 0, 0.5], ["Ni", "4f", 0.25, 0.25, 0.5], ["Sn", "2d", 0, 0.5, 0.5], ["O", "4i", 0.2483, 0, 0.7037], ["O", "4i", 0.2543, 0, 0.2407], ["O", "8j", 0.0171, 0.2513, 0.2744]], "relaxed_in": "r²SCAN+U (U = 2.4 eV on Ni)", "starting_structure": "a calculated one from the Alexandria database"}, "values": {"mean_charges_e": {"Li": 0.91, "Ni": 1.37, "Sn": 2.5, "O": -1.28}, "charges_of_unlike_sites_e": {"Ni1": 1.27, "Ni2": 1.42, "O1": -1.16, "O2": -1.37, "O3": -1.29}, "mean_basin_volumes_Å3": {"Li": 3.0, "Ni": 8.0, "Sn": 9.3, "O": 12.5}}, "ground_state": {"method": "r²SCAN+U", "program": "our DFT code", "energy_above_hull_meV_per_atom": 23, "magnetic_order": "ferromagnetic"}, "run_times": {"this_property": ["Our DFT code, r²SCAN+U single point with Bader charges (16 atoms, 384 k-points, spin-polarised): 51 s on 16 vCPUs (Intel Xeon)."]}}